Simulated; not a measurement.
{"material": "amorphous Ge₃₀As₇S₃₅Te₂₈", "family": "infrared chalcogenide glasses", "design": {"base": "S", "second": "Ge", "second_percent": 30, "third": "As", "third_percent": 7, "fourth": "Te", "fourth_percent": 28}, "nominal_atomic_percent": {"As": 7.0, "Ge": 30.0, "S": 35.0, "Te": 28.0}, "method": "One cell of this glass, which learned potentials quenched from the melt and DFT then relaxed. One cell's values scatter about the glass's. The melts were cooled under a load, which was chosen to bring six trial glasses near their measured densities. So fast a quench leaves more disorder than a real glass has, and the composition may really crystallise or unmix. VASP then calculated the cells in r²SCAN+rVV10 at one k-point, without spin. A cell counts as relaxed if no force is over 0.15 eV/Å. A learned potential proposes how the ions follow a strain or a field, and directions in which it slides are pinned. That can leave one cell's modulus a fifth too high. The moduli are Voigt's averages, an upper bound. Neighbours are counted within 0.4 Å of the sum of their covalent radii but not across four-membered rings, and their means are over the atoms. The mean bond length averages each kind of bond's median. The formation energy is from the elements' crystals and molecules, whose runs had their own cutoff and k-meshes, with no correction. The electrons' responses are plain r²SCAN's. The spectrum is of independent electrons on a finer mesh, with the empty bands raised by HSE06's shift. Tauc's line is fitted where α is 100,000 to 400,000 per cm. The index is at 1550 nm, from that spectrum alone. The index leaves out the defects' absorption, below the Tauc gap or under 0.25 eV in r²SCAN. A nearly gapless cell's index can be a fifth from the others'.", "check_against_measurements": {"summary": "Against measurements on chalcogenide films and glasses, this method's mean error, and its root-mean-square error in a change, were: density 3% low and 4% (32 cases, and 1 with no value); Young's modulus 14% low and 20% (32 cases); index 7% high and 11% (18 cases); dielectric constant κ 4% high and 24% (8 cases, and 2 with no value); Tauc gap 22% low and 29% (27 cases). Over amorphous materials of all sorts, they were 1% high and 2% for 50 bond lengths, and 1% high and 13% for 53 coordination numbers. Between like materials the Tauc gap did no better than predicting no change. There were too few cases to judge dielectric constant κ. No formation energy or thermal conductivity was compared.", "properties": {"density": {"bar": "met", "least_change_taken_as_resolved": "10%"}, "Young's modulus": {"bar": "missed, with an error in a change of 20%, against a bar of 13% and 44% for predicting no change", "least_change_taken_as_resolved": "22%"}, "refractive index": {"bar": "missed, with an error in a change of 11%, against a bar of 3.5% and 22% for predicting no change", "least_change_taken_as_resolved": "13%"}, "mean bond length": {"bar": "missed, with an error in a change of 2.7% among films, against a bar of 2% and 22% for predicting no change", "least_change_taken_as_resolved": "4%"}, "mean coordination number": {"bar": "missed, with an error in a change of 13% (15% among films), against a bar of 10% and 69% for predicting no change", "least_change_taken_as_resolved": "17%"}}, "failed": {"Tauc gap, between like materials": "an error in a change of 29%, against a bar of 9% and 24% for predicting no change"}}, "atoms_in_the_cell": {"As": 6, "Ge": 30, "S": 35, "Te": 28}, "density_g_per_cm3": 3.985, "youngs_modulus_gpa": 18.307, "mean_coordination": 2.667, "mean_bond_length_angstrom": 2.416, "formation_energy_ev_per_atom": -0.123, "bulk_modulus_gpa": 12.124, "shear_modulus_gpa": 7.333, "failures": [], "structure_from_the_learned_potential": {"cubic_cell_side_angstrom": 14.403, "positions_angstrom": {"As": [[3.475, 5.201, 12.275], [11.034, 7.651, 13.994], [3.064, 7.28, 10.912], [6.675, 9.613, 6.144], [0.569, 9.812, 0.942], [6.752, 12.627, 11.469]], "Ge": [[1.242, 6.226, 7.255], [6.791, 6.766, 8.018], [10.832, 9.453, 1.291], [0.581, 13.183, 9.683], [1.896, 1.486, 11.465], [9.449, 10.48, 13.844], [3.406, 6.006, 0.186], [1.07, 6.148, 1.138], [12.302, 11.782, 8.137], [12.175, 2.167, 12.566], [13.001, 10.141, 2.357], [4.406, 4.654, 6.915], [8.235, 5.204, 10.6], [1.784, 9.797, 5.518], [4.076, 13.628, 9.99], [7.289, 12.377, 2.167], [10.063, 4.59, 13.405], [4.537, 12.314, 4.452], [1.059, 4.827, 12.126], [11.805, 10.494, 5.586], [2.126, 5.916, 4.942], [1.697, 0.888, 1.03], [10.111, 13.62, 12.579], [13.056, 3.804, 6.751], [10.531, 2.246, 5.139], [9.569, 10.917, 4.471], [12.713, 12.913, 0.589], [7.941, 3.539, 7.681], [12.387, 0.62, 7.616], [14.218, 2.48, 3.664]], "S": [[0.762, 13.998, 11.761], [10.468, 5.829, 0.825], [5.859, 10.992, 3.211], [9.34, 12.641, 3.057], [7.338, 8.892, 8.22], [13.433, 5.871, 7.474], [3.359, 1.334, 9.792], [11.735, 0.21, 11.475], [10.539, 13.462, 0.363], [10.944, 13.523, 8.438], [14.133, 7.783, 0.392], [8.512, 3.147, 9.79], [0.187, 0.2, 8.005], [13.323, 12.06, 6.178], [0.46, 2.839, 5.933], [6.222, 5.985, 10.01], [8.45, 5.604, 7.024], [2.529, 12.226, 9.16], [7.951, 5.004, 12.788], [10.23, 2.434, 13.825], [0.482, 3.093, 10.802], [13.615, 11.44, 9.886], [11.234, 9.899, 7.704], [3.584, 4.21, 4.906], [11.988, 0.575, 5.387], [4.598, 13.057, 12.093], [10.108, 11.478, 11.902], [2.012, 1.88, 2.977], [11.451, 4.261, 5.254], [5.096, 6.765, 6.626], [5.772, 2.978, 7.423], [9.024, 8.361, 13.192], [12.043, 2.661, 8.413], [12.957, 12.366, 2.751], [8.814, 1.815, 6.562]], "Te": [[0.112, 5.306, 3.427], [14.144, 4.324, 14.293], [11.775, 5.119, 11.472], [6.988, 11.149, 14.302], [6.368, 13.5, 8.899], [4.566, 4.169, 1.564], [2.057, 12.193, 3.577], [2.581, 12.859, 0.962], [13.501, 0.984, 0.524], [5.514, 0.337, 4.563], [4.85, 8.132, 0.275], [10.188, 6.787, 9.986], [7.598, 3.775, 3.919], [9.086, 8.733, 3.117], [4.331, 10.874, 6.633], [13.247, 8.664, 4.485], [13.552, 10.994, 13.437], [3.509, 9.319, 12.599], [8.059, 11.763, 6.391], [3.216, 2.059, 13.621], [1.393, 8.665, 7.933], [0.414, 7.06, 11.009], [6.174, 0.298, 1.904], [9.465, 2.053, 2.818], [2.966, 8.069, 3.821], [7.81, 0.388, 12.528], [2.564, 4.529, 8.69], [7.034, 5.435, 1.832]]}}, "structure_relaxed_by_dft": {"cubic_cell_side_angstrom": 14.504, "positions_angstrom": {"As": [[3.407, 5.3, 12.375], [11.076, 7.693, 13.973], [2.945, 7.397, 11.026], [6.831, 9.586, 6.188], [0.579, 9.863, 0.879], [6.882, 12.792, 11.506]], "Ge": [[1.269, 6.268, 7.25], [6.858, 6.745, 8.076], [10.926, 9.497, 1.206], [0.64, 13.392, 9.691], [1.931, 1.552, 11.61], [9.506, 10.546, 13.893], [3.498, 6.107, 0.185], [1.141, 6.206, 1.135], [12.468, 11.926, 8.137], [12.278, 2.149, 12.765], [13.095, 10.127, 2.294], [4.43, 4.666, 6.89], [8.283, 5.178, 10.685], [2.088, 9.878, 5.675], [4.171, 13.859, 10.086], [7.309, 12.419, 2.198], [10.155, 4.574, 13.506], [4.553, 12.301, 4.48], [0.998, 4.884, 12.26], [11.939, 10.602, 5.57], [2.156, 5.997, 4.937], [1.585, 0.83, 1.143], [10.24, 13.708, 12.652], [13.126, 3.874, 6.782], [10.541, 2.32, 5.2], [9.691, 10.982, 4.444], [12.768, 12.959, 0.593], [7.978, 3.522, 7.723], [12.485, 0.688, 7.638], [14.266, 2.574, 3.67]], "S": [[0.839, 14.123, 11.811], [10.492, 5.917, 0.767], [5.898, 10.991, 3.233], [9.367, 12.73, 3.071], [7.479, 8.869, 8.252], [13.554, 5.953, 7.465], [3.508, 1.496, 10.036], [11.891, 0.226, 11.597], [10.592, 13.514, 0.345], [11.099, 13.661, 8.509], [14.252, 7.81, 0.366], [8.484, 3.115, 9.85], [0.197, 0.259, 7.978], [13.432, 12.211, 6.149], [0.421, 2.919, 5.927], [6.277, 5.992, 10.078], [8.502, 5.579, 7.061], [2.628, 12.551, 9.094], [8.032, 4.972, 12.884], [10.33, 2.426, 14.036], [0.491, 3.122, 10.92], [13.832, 11.596, 9.866], [11.401, 10.03, 7.716], [3.6, 4.272, 4.853], [12.044, 0.655, 5.41], [4.713, 13.132, 12.13], [10.178, 11.57, 11.959], [1.917, 1.798, 3.102], [11.477, 4.335, 5.339], [5.152, 6.787, 6.683], [5.798, 2.974, 7.399], [9.066, 8.447, 13.193], [12.17, 2.721, 8.48], [12.994, 12.355, 2.741], [8.969, 1.773, 6.736]], "Te": [[0.129, 5.414, 3.421], [14.268, 4.35, 14.453], [11.804, 4.858, 11.475], [7.064, 11.325, 14.349], [6.447, 13.752, 8.951], [4.975, 4.255, 1.199], [2.028, 12.126, 3.71], [2.448, 12.896, 1.064], [13.495, 0.948, 0.667], [5.498, 0.232, 4.589], [4.871, 8.285, 0.131], [10.285, 6.697, 10.08], [7.296, 3.466, 4.108], [9.183, 8.811, 3.073], [4.507, 10.887, 6.733], [13.326, 8.723, 4.469], [13.634, 11.063, 13.505], [3.115, 9.364, 12.829], [8.183, 11.759, 6.413], [3.153, 1.983, 13.856], [1.362, 8.713, 7.986], [0.317, 7.048, 11.007], [6.126, 0.186, 1.913], [9.44, 2.237, 2.874], [3.041, 8.162, 3.856], [7.971, 0.439, 12.566], [2.587, 4.555, 8.673], [6.781, 5.74, 2.715]]}}, "run_times": ["melt and quench on a learned NEP in LAMMPS, and an anneal on PET-MAD-S 1.6, 6 runs (99 to 101 atoms): 911 to 1,229 s each on 4 vCPUs (AMD EPYC).", "r²SCAN+rVV10 relaxation in VASP, 6 runs (99 to 101 atoms): 568 to 1,774 s each on 16 vCPUs (AMD EPYC, Intel Xeon).", "r²SCAN response to a field in VASP, 4 runs (99 to 101 atoms): 1,938 to 3,094 s each on 16 vCPUs (AMD EPYC).", "r²SCAN+rVV10 force constants in VASP, 4 runs (99 to 101 atoms): 505 to 975 s each on 16 vCPUs (AMD EPYC).", "r²SCAN+rVV10 elastic constants in VASP, 6 runs (99 to 101 atoms): 833 to 1,406 s each on 16 vCPUs (AMD EPYC, Intel Xeon).", "HSE06 levels in VASP, 4 runs (99 to 101 atoms): 183 to 191 s each on 16 vCPUs (AMD EPYC, Intel Xeon).", "r²SCAN optical spectrum in VASP, 4 runs (99 to 101 atoms): 649 to 965 s each on 16 vCPUs (AMD EPYC, Intel Xeon)."]}